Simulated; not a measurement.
{"material": "amorphous Sn₄₅Zn₂₃Ge₂₁Si₁₁ oxide", "family": "amorphous oxide semiconductors", "design": {"base": "Sn", "second": "Zn", "second_percent": 23, "third": "Si", "third_percent": 11, "fourth": "Ge", "fourth_percent": 21}, "nominal_atomic_percent": {"Ge": 7.58, "O": 63.9, "Si": 3.97, "Sn": 16.25, "Zn": 8.3}, "method": "One cell of this glass, which learned potentials quenched from the melt and DFT then relaxed. One cell's values scatter about the glass's. Springs kept the hot anions from pairing. So fast a quench leaves more disorder than a real glass has, and the composition may really crystallise or unmix. VASP then calculated the cells in r²SCAN+rVV10 at one k-point, without spin. A learned potential proposes how the ions follow a strain or a field, and directions in which it slides are pinned. That can leave one cell's modulus a fifth too high. The moduli are Voigt's averages, an upper bound. Neighbours are counted within 1.32 times the cation's usual distance to its three nearest anions, and their means are over the cations. The mean bond length averages each kind of bond's median. The formation energy is from the elements' crystals and molecules, with no correction. The electrons' responses are plain r²SCAN's. The spectrum is of independent electrons on a finer mesh, with the empty bands raised by HSE06's shift. Tauc's line is fitted where α is 30,000 to 200,000 per cm, and no gap is given where it ends well below the cells' lowest transitions. The index is at 633 nm, from ε∞ in a finite field, with that spectrum's dispersion.", "check_against_measurements": {"summary": "Against measurements on dense films and bulk glasses of oxides and oxynitrides, this method's mean error, and its root-mean-square error in a change, were: density 1% low and 5% (45 cases); Young's modulus 18% low and 21% (29 cases); index 1% high and 3% (34 cases); dielectric constant κ 3% low and 37% (76 cases); Tauc gap 13% low and 23% (31 cases, and 1 with no value). Over amorphous materials of all sorts, they were 1% high and 2% for 50 bond lengths, and 1% high and 13% for 53 coordination numbers. No formation energy or thermal conductivity was compared.", "properties": {"density": {"bar": "met", "least_change_taken_as_resolved": "12%"}, "Young's modulus": {"bar": "missed, with an error in a change of 21% (23% among films), against a bar of 11% and 64% for predicting no change", "least_change_taken_as_resolved": "26%"}, "refractive index": {"bar": "missed, with an error in a change of 4.1% among films, against a bar of 3.5% and 19% for predicting no change", "least_change_taken_as_resolved": "7%"}, "dielectric constant κ": {"bar": "missed, with an error in a change of 37% (45% among films), against a bar of 15% and 90% for predicting no change", "least_change_taken_as_resolved": "57%"}, "mean bond length": {"bar": "missed, with an error in a change of 2.7% among films, against a bar of 2% and 22% for predicting no change", "least_change_taken_as_resolved": "4%"}, "mean coordination number": {"bar": "missed, with an error in a change of 13% (15% among films), against a bar of 10% and 69% for predicting no change", "least_change_taken_as_resolved": "17%"}}}, "atoms_in_the_cell": {"Ge": 7, "O": 62, "Si": 4, "Sn": 16, "Zn": 8}, "density_g_per_cm3": 5.357, "youngs_modulus_gpa": 97.822, "mean_coordination": 4.943, "mean_bond_length_angstrom": 1.953, "formation_energy_ev_per_atom": -1.857, "static_dielectric_constant": 11.88, "refractive_index": 1.904, "bulk_modulus_gpa": 78.985, "shear_modulus_gpa": 37.81, "electronic_dielectric_constant": 3.498, "hse06_gap_between_levels_at_gamma_ev": 2.844, "failures": [], "structure_from_the_learned_potential": {"cubic_cell_side_angstrom": 10.823, "positions_angstrom": {"Ge": [[7.711, 0.508, 7.926], [3.456, 4.005, 2.563], [0.402, 4.667, 3.215], [0.017, 1.461, 3.537], [3.538, 4.06, 10.242], [6.335, 3.361, 8.298], [0.627, 0.283, 0.904]], "O": [[3.577, 2.648, 3.676], [9.562, 8.889, 9.978], [4.326, 2.818, 9.28], [10.406, 0.232, 2.344], [7.392, 6.67, 3.272], [6.325, 9.735, 5.394], [6.154, 1.668, 0.853], [10.793, 1.243, 10.464], [3.929, 1.712, 6.191], [8.65, 2.458, 0.688], [4.136, 3.619, 0.999], [7.846, 1.119, 6.252], [10.807, 5.337, 7.588], [2.276, 4.078, 7.008], [4.219, 8.023, 9.006], [6.677, 6.555, 8.907], [6.121, 1.597, 8.071], [9.712, 10.56, 7.475], [4.709, 8.133, 3.998], [1.278, 9.793, 6.573], [0.568, 6.976, 10.797], [9.433, 9.369, 4.957], [6.412, 1.244, 3.871], [0.499, 2.905, 2.768], [5.688, 7.016, 1.258], [2.149, 0.665, 1.607], [4.19, 10.767, 3.41], [4.41, 5.548, 9.882], [9.53, 8.135, 2.072], [10.37, 2.597, 6.835], [4.664, 4.882, 3.49], [3.356, 10.464, 8.848], [9.771, 4.849, 2.04], [2.906, 6.892, 7.102], [6.937, 4.171, 1.686], [9.651, 4.468, 4.553], [1.477, 9.252, 3.549], [1.012, 9.529, 0.239], [7.924, 3.868, 7.459], [0.259, 7.371, 5.623], [1.662, 1.705, 8.11], [4.505, 10.124, 0.963], [1.975, 4.797, 2.041], [8.918, 7.465, 7.675], [7.273, 9.844, 2.669], [0.617, 6.525, 3.073], [6.791, 3.731, 10.018], [6.745, 8.994, 10.821], [5.305, 4.43, 7.385], [5.662, 7.232, 6.36], [10.014, 3.549, 9.524], [8.15, 6.724, 0.169], [1.128, 1.294, 4.92], [7.133, 9.741, 8.167], [4.038, 9.392, 6.23], [9.217, 1.523, 4.269], [1.849, 4.144, 9.99], [3.122, 8.004, 1.284], [1.538, 4.611, 4.638], [8.48, 1.401, 9.188], [7.168, 3.777, 4.656], [0.906, 8.373, 8.602]], "Si": [[0.265, 8.427, 10.13], [9.505, 2.172, 10.165], [5.216, 8.497, 5.479], [7.101, 2.932, 0.642]], "Sn": [[2.784, 8.907, 7.734], [0.808, 3.623, 8.363], [0.465, 0.801, 6.775], [4.875, 6.314, 7.951], [1.429, 5.788, 6.254], [4.737, 8.362, 0.068], [3.745, 1.378, 8.115], [7.864, 10.698, 4.535], [7.566, 8.028, 1.7], [7.824, 8.192, 9.269], [10.313, 8.702, 6.949], [5.746, 0.313, 2.191], [2.902, 9.75, 2.324], [8.116, 4.824, 3.201], [10.655, 8.243, 3.716], [8.712, 2.986, 5.742]], "Zn": [[1.829, 6.648, 1.463], [2.501, 2.903, 5.333], [5.316, 6.584, 3.194], [5.437, 3.068, 4.259], [4.643, 0.259, 5.218], [9.874, 6.333, 0.884], [6.416, 5.651, 10.742], [8.871, 5.535, 7.755]]}}, "structure_relaxed_by_dft": {"cubic_cell_side_angstrom": 10.774, "positions_angstrom": {"Ge": [[7.709, 0.495, 7.9], [3.452, 4.072, 2.593], [0.392, 4.616, 3.192], [0.087, 1.401, 3.539], [3.527, 4.104, 10.211], [6.297, 3.331, 8.272], [0.705, 0.146, 0.968]], "O": [[3.607, 2.69, 3.677], [9.491, 8.817, 9.853], [4.315, 2.82, 9.297], [10.407, 0.112, 2.412], [7.345, 6.721, 3.237], [6.306, 9.654, 5.269], [6.031, 1.718, 0.851], [0.001, 1.192, 10.559], [3.927, 1.751, 6.239], [8.565, 2.387, 0.764], [4.196, 3.806, 1.025], [7.785, 1.126, 6.224], [10.69, 5.31, 7.578], [2.24, 4.078, 7.028], [4.263, 7.999, 8.888], [6.688, 6.463, 8.703], [6.098, 1.557, 8.094], [9.656, 10.525, 7.422], [4.499, 8.208, 3.871], [1.279, 9.764, 6.543], [0.518, 6.854, 10.665], [9.401, 9.324, 4.91], [6.457, 1.309, 3.889], [0.516, 2.85, 2.748], [5.671, 7.023, 1.208], [2.217, 0.468, 1.709], [4.197, 0.076, 3.49], [4.407, 5.563, 9.752], [9.504, 8.098, 1.989], [10.327, 2.595, 6.839], [4.584, 4.993, 3.581], [3.327, 10.388, 8.868], [9.692, 4.777, 2.026], [2.884, 6.862, 7.021], [6.894, 4.183, 1.72], [9.624, 4.467, 4.545], [1.517, 9.124, 3.642], [1.002, 9.394, 0.183], [7.888, 3.814, 7.446], [0.235, 7.314, 5.569], [1.657, 1.7, 8.146], [4.566, 9.994, 1.104], [1.94, 4.754, 2.013], [8.842, 7.458, 7.527], [7.265, 9.853, 2.609], [0.58, 6.474, 3.018], [6.774, 3.733, 9.988], [6.704, 8.965, 10.671], [5.266, 4.364, 7.296], [5.541, 7.151, 6.131], [9.971, 3.485, 9.589], [8.085, 6.682, 0.094], [1.177, 1.295, 4.943], [7.066, 9.686, 8.042], [4.028, 9.408, 6.206], [9.237, 1.506, 4.283], [1.834, 4.179, 9.979], [3.096, 7.924, 1.247], [1.539, 4.589, 4.619], [8.474, 1.321, 9.216], [7.141, 3.833, 4.683], [0.898, 8.277, 8.509]], "Si": [[0.233, 8.325, 10.026], [9.476, 2.094, 10.226], [5.121, 8.505, 5.367], [7.042, 2.944, 0.675]], "Sn": [[2.77, 8.862, 7.685], [0.766, 3.623, 8.38], [0.482, 0.815, 6.785], [4.842, 6.267, 7.799], [1.371, 5.749, 6.239], [4.686, 8.353, 0.021], [3.738, 1.361, 8.153], [7.872, 10.661, 4.49], [7.552, 8.044, 1.607], [7.755, 8.145, 9.13], [10.266, 8.672, 6.868], [5.721, 0.395, 2.233], [3.06, 9.541, 2.546], [8.067, 4.869, 3.216], [10.598, 8.195, 3.653], [8.685, 2.974, 5.721]], "Zn": [[1.772, 6.598, 1.394], [2.499, 2.901, 5.342], [5.279, 6.641, 3.117], [5.401, 3.175, 4.335], [4.774, 0.376, 5.269], [9.783, 6.152, 0.757], [6.359, 5.637, 10.636], [8.727, 5.542, 7.701]]}}, "run_times": ["melt and quench on the learned potential PET-MAD-S 1.6, 6 runs (97 to 100 atoms): 2,184 to 4,603 s each on 16 vCPUs (AMD EPYC, Intel Xeon).", "r²SCAN+rVV10 relaxation in VASP, 6 runs (97 to 100 atoms): 645 to 2,430 s each on 16 vCPUs (AMD EPYC, Intel Xeon).", "r²SCAN response to a field in VASP, 4 runs (97 to 100 atoms): 1,670 to 2,857 s each on 16 vCPUs (AMD EPYC, Intel Xeon).", "r²SCAN+rVV10 force constants in VASP, 4 runs (97 to 100 atoms): 1,416 to 2,252 s each on 16 vCPUs (AMD EPYC, Intel Xeon).", "r²SCAN+rVV10 elastic constants in VASP, 6 runs (97 to 100 atoms): 1,939 to 2,373 s each on 16 vCPUs (AMD EPYC, Intel Xeon).", "HSE06 levels in VASP, 4 runs (97 to 100 atoms): 208 to 453 s each on 16 vCPUs (AMD EPYC, Intel Xeon).", "r²SCAN optical spectrum in VASP, 4 runs (97 to 100 atoms): 1,069 to 1,928 s each on 16 vCPUs (AMD EPYC, Intel Xeon)."]}